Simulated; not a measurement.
{"material": "Ba₀.₅Sr₀.₅ZrO₃/La₀.₅Y₀.₅ScO₃ on PrScO₃(001)", "family": "junctions of perovskite oxides", "design": {"substrate": "PrScO3", "face": "001", "first": "Ba0.5Sr0.5ZrO3", "second": "La0.5Y0.5ScO3"}, "junction": "Ba₀.₅Sr₀.₅ZrO₃/La₀.₅Y₀.₅ScO₃ on PrScO₃(001)", "structure": "perovskite", "substrate": "PrScO₃", "face": "(001)", "method": {"program": "dft", "version": "0.2.0 for most permittivities and relaxations of superlattices", "settings": "PAW at 520 eV. Each layer is relaxed in r²SCAN as a strained bulk crystal. Its band edges are those of a dielectric-dependent hybrid, which is PBE0 with its share of exact exchange set once to the inverse of the layer's electronic permittivity in r²SCAN. r²SCAN adds the shifts from a finer k-mesh and from spin–orbit coupling. The potentials at the atoms of an r²SCAN superlattice line up the two layers, whose middles are held while the interfaces relax, and the barriers are the mean of its two interfaces'."}, "check_against_measurements": {"summary": "The barrier for holes was compared with five measured junctions (Schafranek et al., 2011; Treske et al., 2015; Baniecki et al., 2017; Kim et al., 2019; Hoffmann et al., 2026), which are too few for a verdict. Two of the five are photoemission values that their authors think 0.3 and 0.4 eV too small, and two more junctions were left out since laboratories disagree. Its mean error was 0.58 eV in a value, more than the measured values' mean size of 0.34 eV, and 0.43 eV in a change between two junctions, which beats predicting no change (0.73 eV) only through one of the five. Two barriers calculated as 1.1 eV were measured as 0.16 and 0.30 eV, and one calculated as −0.54 eV as 0.15 eV. HSE06, which hadn't been chosen beforehand, did better on the same five, with 0.37 eV in a value and 0.16 eV in a change. The barrier for electrons did worse than predicting no change, with a mean error of 1.2 eV on six junctions, whose values were derived from valence offsets and gaps, or from tunnelling fits that their authors call underestimates (Kim et al., 2017 and 2019; Cho et al., 2021). Alloys and the gaps are unchecked.", "properties": {"barrier for holes": {"bar": "missed, with too few cases, an error in a change of 0.43 eV, against a bar of 0.35 and 0.73 for predicting no change, and an error in a value of 0.58 eV, against a bar of 0.17", "least_change_taken_as_resolved": "0.75 eV"}}, "failed": {"barrier for electrons": "an error in a change of 0.83 eV, against a bar of 0.13 and 0.27 for predicting no change"}}, "warnings": "An alloy is one small ordered cell, the interfaces are undoped, and the atoms don't vibrate. Whether a layer could be grown, or would relax its strain, separate or take another structure, is untested. Each bulk layer keeps a centre of inversion, so a ferroelectric is calculated unpolarised. The superlattice's free planes can polarise. In five junctions with a titanate, barring their moves in the plane changed the r²SCAN line-up by up to 0.05 eV. Relaxed in the DFT code's r²SCAN, eleven alloys' lattice constants lay from 0.1% below to 0.8% above the interpolated ones, so an alloy's strains can be out by that much. Two B cations in equal amounts are in rock-salt order, whose gap may be far from a random alloy's. The layers share an AO plane at one interface and a BO₂ plane at the other, and the barriers are the mean of the two. Those planes leave no charge even where the cations' valences differ, so any electron gas is left out.", "definitions": "The barrier for electrons is the second layer's conduction edge less the first's, and that for holes is the first's valence edge less the second's. Of the four methods, the last is the result, and the only one that the check against measurements speaks of. The substrate only sets the lattice in the plane. Strain is positive under tension, against a lattice that in an alloy is interpolated linearly between calculated ones.", "barriers_from_the_first_layer_into_the_second_eV": {"r²SCAN": {"electrons": 0.865, "holes": -0.473}, "HSE06": {"electrons": 1.191, "holes": -0.503}, "dielectric-dependent hybrid": {"electrons": 1.146, "holes": -0.54}, "that hybrid with spin–orbit coupling": {"electrons": 1.174, "holes": -0.548}}, "calculated_alignment": "staggered (type II)", "layers": [{"material": "Ba₀.₅Sr₀.₅ZrO₃", "is_an_ordered_model_of_an_alloy": true, "strains_along_the_cell_vectors_in_the_plane_percent": [-2.93, -2.93], "principal_strains_in_the_plane_percent": [-2.93, -2.93], "strain_along_the_growth_percent": 2.63, "mean_bonds_A": {"Zr–O": 2.086}, "mean_B_O_B_angles_degrees": {"in the plane": 156.3, "across the plane": 179.9}, "electronic_permittivity_r2scan": 4.4, "share_of_exact_exchange": 0.227, "orbitals_of_the_edges_r2scan": {"valence": {"O 2p": 0.976, "Zr 4p": 0.006, "Ba 5p": 0.011}, "conduction": {"O 2p": 0.027, "Zr 4d": 0.972}}, "gap_eV": {"r²SCAN": 4.092, "HSE06": 5.078, "dielectric-dependent hybrid": 5.625, "that hybrid with spin–orbit coupling": 5.599}, "structure_before_relaxing_A": {"symbols": ["O", "O", "O", "O", "O", "O", "O", "O", "O", "O", "O", "O", "Zr", "Zr", "Zr", "Zr", "Ba", "Sr", "Ba", "Sr"], "cell": [[5.708, 0.0, 0.0], [0.0, 5.708, 0.0], [0.0, 0.0, 8.464441]], "positions": [[1.2843, 1.5697, -0.211626], [4.1383, 1.2843, 0.211626], [1.5697, 4.4237, -0.211626], [4.4237, 4.1383, 0.211626], [0.28538, 0.0, 2.11611], [2.56862, 2.854, 2.11611], [1.5697, 1.2843, 4.443846], [4.4237, 1.5697, 4.020595], [1.2843, 4.1383, 4.443846], [4.1383, 4.4237, 4.020595], [-0.28538, 0.0, 6.348331], [3.13938, 2.854, 6.348331], [0.0, 0.0, 0.0], [2.854, 2.854, 0.0], [0.0, 0.0, 4.23222], [2.854, 2.854, 4.23222], [2.854, 0.0, 2.11611], [0.0, 2.854, 2.11611], [2.854, 0.0, 6.348331], [0.0, 2.854, 6.348331]]}, "structure_after_relaxing_A": {"symbols": ["O", "O", "O", "O", "O", "O", "O", "O", "O", "O", "O", "O", "Zr", "Zr", "Zr", "Zr", "Ba", "Sr", "Ba", "Sr"], "cell": [[5.708, 0.0, 0.0], [0.0, 5.708, 0.0], [0.0, -0.000165, 8.533928]], "positions": [[1.108461, 1.745369, 8.532317], [4.001106, 1.147103, 0.001082], [1.706894, 4.560732, 8.532846], [4.599539, 3.962466, 0.001611], [0.00156, -4.1e-05, 2.133482], [2.851314, 2.853959, 2.133482], [1.706894, 1.14702, 4.268046], [4.599539, 1.745452, 4.265353], [1.108461, 3.962383, 4.268575], [4.001106, 4.560815, 4.265882], [5.70644, -0.000124, 6.400446], [2.856686, 2.853876, 6.400446], [-0.0, -0.0, 0.0], [2.854, 2.854, 0.0], [-0.0, -8.3e-05, 4.266964], [2.854, 2.853917, 4.266964], [2.854118, -4.1e-05, 2.133482], [0.000927, 2.853959, 2.133482], [2.853882, -0.000124, 6.400446], [-0.000927, 2.853876, 6.400446]]}}, {"material": "La₀.₅Y₀.₅ScO₃", "is_an_ordered_model_of_an_alloy": true, "strains_along_the_cell_vectors_in_the_plane_percent": [0.97, 0.97], "principal_strains_in_the_plane_percent": [0.97, 0.97], "strain_along_the_growth_percent": -0.55, "mean_bonds_A": {"Sc–O": 2.113}, "mean_B_O_B_angles_degrees": {"in the plane": 145.3, "across the plane": 141.2}, "electronic_permittivity_r2scan": 4.5, "share_of_exact_exchange": 0.222, "orbitals_of_the_edges_r2scan": {"valence": {"O 2p": 0.982, "La 5d": 0.007}, "conduction": {"O 2p": 0.037, "Sc 3d": 0.689, "La 5d": 0.094, "La 4f": 0.154, "Y 4d": 0.025}}, "gap_eV": {"r²SCAN": 4.483, "HSE06": 5.766, "dielectric-dependent hybrid": 6.232, "that hybrid with spin–orbit coupling": 6.226}, "structure_before_relaxing_A": {"symbols": ["O", "O", "O", "O", "O", "O", "O", "O", "O", "O", "O", "O", "Sc", "Sc", "Sc", "Sc", "La", "Y", "La", "Y"], "cell": [[5.708, 0.0, 0.0], [0.0, 5.708, 0.0], [0.0, 0.0, 7.948689]], "positions": [[1.2843, 1.5697, -0.198706], [4.1383, 1.2843, 0.198706], [1.5697, 4.4237, -0.198706], [4.4237, 4.1383, 0.198706], [0.285416, 0.0, 1.987172], [2.568584, 2.854, 1.987172], [1.2843, 1.5697, 4.17305], [4.1383, 1.2843, 3.775638], [1.5697, 4.4237, 4.17305], [4.4237, 4.1383, 3.775638], [-0.285416, 0.0, 5.961516], [3.139416, 2.854, 5.961516], [0.0, 0.0, 0.0], [2.854, 2.854, 0.0], [0.0, 0.0, 3.974344], [2.854, 2.854, 3.974344], [2.854, 0.0, 1.987172], [0.0, 2.854, 1.987172], [2.854, 0.0, 5.961516], [0.0, 2.854, 5.961516]]}, "structure_after_relaxing_A": {"symbols": ["O", "O", "O", "O", "O", "O", "O", "O", "O", "O", "O", "O", "Sc", "Sc", "Sc", "Sc", "La", "Y", "La", "Y"], "cell": [[5.708, 0.0, 0.0], [0.0, 5.708, 0.0], [0.0, 0.0, 7.951164]], "positions": [[1.112569, 1.752326, 7.44262], [4.002316, 1.145019, 0.424841], [1.705684, 4.562981, 7.526322], [4.595431, 3.955674, 0.508543], [0.570919, 0.334506, 1.987791], [2.134118, 3.026715, 1.987791], [1.112569, 1.752326, 4.484125], [4.002316, 1.145019, 3.550741], [1.705684, 4.562981, 4.400423], [4.595431, 3.955674, 3.467038], [5.137081, -0.334506, 5.963373], [3.573882, 2.681285, 5.963373], [0.0, -0.0, -0.0], [2.854, 2.854, -0.0], [0.0, -0.0, 3.975582], [2.854, 2.854, 3.975582], [2.898934, -0.26762, 1.987791], [-0.077762, 2.563715, 1.987791], [2.809066, 0.26762, 5.963373], [0.077762, 3.144285, 5.963373]]}}], "superlattice": {"thicknesses_A": {"Ba₀.₅Sr₀.₅ZrO₃": 23.5, "La₀.₅Y₀.₅ScO₃": 25.8}, "atoms_held": [1, 3, 6, 8, 11, 14, 17, 20, 23, 26, 29, 31, 34, 36, 39, 42, 45, 48, 51, 53, 56, 59, 63, 66, 70, 73, 76, 79, 82, 85, 89, 92, 95, 98, 102, 105, 108, 111, 115, 118], "structure_before_relaxing_A": {"symbols": ["O", "O", "O", "O", "O", "O", "O", "O", "O", "O", "O", "O", "O", "O", "O", "O", "O", "O", "O", "O", "O", "O", "O", "O", "O", "O", "O", "O", "O", "O", "O", "O", "O", "Zr", "Zr", "Zr", "Zr", "Zr", "Zr", "Zr", "Zr", "Zr", "Zr", "Zr", "Ba", "Ba", "Ba", "Sr", "Sr", "Sr", "Ba", "Ba", "Sr", "Sr", "Sr", "O", "O", "O", "O", "O", "O", "O", "O", "O", "O", "O", "O", "O", "O", "O", "O", "O", "O", "O", "O", "O", "O", "O", "O", "O", "O", "O", "O", "O", "O", "O", "O", "O", "O", "O", "O", "O", "O", "O", "Sc", "Sc", "Sc", "Sc", "Sc", "Sc", "Sc", "Sc", "Sc", "Sc", "Sc", "Sc", "Sc", "La", "La", "La", "Y", "Y", "Y", "La", "La", "La", "La", "Y", "Y", "Y"], "cell": [[5.708, 0.0, 0.0], [0.0, 5.708, 0.0], [0.0, -0.000454, 49.309585]], "positions": [[1.108461, 1.74508, 49.307974], [1.108461, 1.745369, 8.532317], [1.108461, 1.745204, 17.066245], [4.001106, 1.146938, 8.53501], [4.001106, 1.146773, 17.068938], [1.706894, 4.560443, 49.308503], [1.706894, 4.560732, 8.532846], [1.706894, 4.560567, 17.066774], [4.599539, 3.962301, 8.535539], [4.599539, 3.962136, 17.069467], [0.00156, 5.707959, 2.133482], [0.00156, 5.707794, 10.66741], [0.00156, 5.707629, 19.201338], [2.851314, 2.853959, 2.133482], [2.851314, 2.853794, 10.66741], [2.851314, 2.853629, 19.201338], [1.706894, 1.14702, 4.268046], [1.706894, 1.146855, 12.801974], [1.706894, 1.14669, 21.335902], [4.599539, 1.745452, 4.265353], [4.599539, 1.745287, 12.799281], [4.599539, 1.745122, 21.333209], [1.108461, 3.962383, 4.268575], [1.108461, 3.962218, 12.802503], [1.108461, 3.962053, 21.336431], [4.001106, 4.560815, 4.265882], [4.001106, 4.56065, 12.79981], [4.001106, 4.560485, 21.333738], [5.70644, 5.707876, 6.400446], [5.70644, 5.707711, 14.934374], [2.856686, 2.853876, 6.400446], [2.856686, 2.853711, 14.934374], [2.856686, 2.853546, 23.468302], [0.0, 0.0, -0.0], [0.0, 5.707835, 8.533928], [0.0, 5.70767, 17.067856], [2.854, 2.853835, 8.533928], [2.854, 2.85367, 17.067856], [0.0, 5.707917, 4.266964], [0.0, 5.707752, 12.800892], [0.0, 5.707587, 21.33482], [2.854, 2.853917, 4.266964], [2.854, 2.853752, 12.800892], [2.854, 2.853587, 21.33482], [2.854118, 5.707959, 2.133482], [2.854118, 5.707794, 10.66741], [2.854118, 5.707629, 19.201338], [0.000927, 2.853959, 2.133482], [0.000927, 2.853794, 10.66741], [0.000927, 2.853629, 19.201338], [2.853882, 5.707876, 6.400446], [2.853882, 5.707711, 14.934374], [5.707073, 2.853876, 6.400446], [5.707073, 2.853711, 14.934374], [5.707073, 2.853546, 23.468302], [1.112569, 1.751872, 24.947549], [1.112569, 1.751872, 32.898713], [1.112569, 1.751872, 40.849877], [4.002316, 1.144565, 25.880934], [4.002316, 1.144565, 33.832098], [4.002316, 1.144565, 41.783262], [4.002316, 1.145019, 0.424841], [1.705684, 4.562527, 25.031251], [1.705684, 4.562527, 32.982415], [1.705684, 4.562527, 40.933579], [4.595431, 3.95522, 25.964636], [4.595431, 3.95522, 33.9158], [4.595431, 3.95522, 41.866964], [4.595431, 3.955674, 0.508543], [0.570919, 0.334052, 27.443884], [0.570919, 0.334052, 35.395048], [0.570919, 0.334052, 43.346212], [2.134118, 3.026261, 27.443884], [2.134118, 3.026261, 35.395048], [2.134118, 3.026261, 43.346212], [1.112569, 1.751872, 29.940218], [1.112569, 1.751872, 37.891382], [1.112569, 1.751872, 45.842546], [4.002316, 1.144565, 29.006834], [4.002316, 1.144565, 36.957998], [4.002316, 1.144565, 44.909162], [1.705684, 4.562527, 29.856516], [1.705684, 4.562527, 37.80768], [1.705684, 4.562527, 45.758844], [4.595431, 3.95522, 28.923131], [4.595431, 3.95522, 36.874295], [4.595431, 3.95522, 44.825459], [5.137081, 5.37304, 23.468302], [5.137081, 5.37304, 31.419466], [5.137081, 5.37304, 39.37063], [5.137081, 5.37304, 47.321794], [3.573882, 2.680831, 31.419466], [3.573882, 2.680831, 39.37063], [3.573882, 2.680831, 47.321794], [0.0, 5.707546, 25.456093], [0.0, 5.707546, 33.407257], [0.0, 5.707546, 41.358421], [2.854, 2.853546, 25.456093], [2.854, 2.853546, 33.407257], [2.854, 2.853546, 41.358421], [2.854, 2.854, 0.0], [0.0, 5.707546, 29.431675], [0.0, 5.707546, 37.382839], [0.0, 5.707546, 45.334003], [2.854, 2.853546, 29.431675], [2.854, 2.853546, 37.382839], [2.854, 2.853546, 45.334003], [2.898934, 5.439926, 27.443884], [2.898934, 5.439926, 35.395048], [2.898934, 5.439926, 43.346212], [5.630238, 2.563261, 27.443884], [5.630238, 2.563261, 35.395048], [5.630238, 2.563261, 43.346212], [2.809066, 0.267166, 23.468302], [2.809066, 0.267166, 31.419466], [2.809066, 0.267166, 39.37063], [2.809066, 0.267166, 47.321794], [0.077762, 3.143831, 31.419466], [0.077762, 3.143831, 39.37063], [0.077762, 3.143831, 47.321794]]}, "structure_after_relaxing_A": {"symbols": ["O", "O", "O", "O", "O", "O", "O", "O", "O", "O", "O", "O", "O", "O", "O", "O", "O", "O", "O", "O", "O", "O", "O", "O", "O", "O", "O", "O", "O", "O", "O", "O", "O", "Zr", "Zr", "Zr", "Zr", "Zr", "Zr", "Zr", "Zr", "Zr", "Zr", "Zr", "Ba", "Ba", "Ba", "Sr", "Sr", "Sr", "Ba", "Ba", "Sr", "Sr", "Sr", "O", "O", "O", "O", "O", "O", "O", "O", "O", "O", "O", "O", "O", "O", "O", "O", "O", "O", "O", "O", "O", "O", "O", "O", "O", "O", "O", "O", "O", "O", "O", "O", "O", "O", "O", "O", "O", "O", "O", "Sc", "Sc", "Sc", "Sc", "Sc", "Sc", "Sc", "Sc", "Sc", "Sc", "Sc", "Sc", "Sc", "La", "La", "La", "Y", "Y", "Y", "La", "La", "La", "La", "Y", "Y", "Y"], "cell": [[5.708, 0.0, 0.0], [0.0, 5.708, 0.0], [0.0, -0.000454, 49.309585]], "positions": [[1.158415, 1.695771, 48.893502], [1.108461, 1.745369, 8.532317], [1.100386, 1.747021, 17.043357], [4.001106, 1.146938, 8.53501], [4.005331, 1.164221, 17.106658], [1.686455, 4.520802, 48.929869], [1.706894, 4.560732, 8.532846], [1.704658, 4.571223, 17.039804], [4.599539, 3.962301, 8.535539], [4.583243, 3.97274, 17.070832], [0.153296, 5.778651, 2.13838], [0.00156, 5.707794, 10.66741], [0.051105, 5.628439, 19.200637], [2.63931, 2.85029, 2.144427], [2.851314, 2.853794, 10.66741], [2.715732, 2.873358, 19.20001], [1.714738, 1.124699, 4.327706], [1.706894, 1.146855, 12.801974], [1.709397, 1.1308, 21.57447], [4.577267, 1.711329, 4.225239], [4.599539, 1.745287, 12.799281], [4.603845, 1.769483, 21.086078], [1.101475, 3.952796, 4.356498], [1.108461, 3.962218, 12.802503], [1.098488, 3.981653, 21.425256], [4.031247, 4.52313, 4.19974], [4.001106, 4.56065, 12.79981], [3.887235, 4.656668, 21.352476], [5.67925, 5.72728, 6.405578], [5.70644, 5.707711, 14.934374], [2.901307, 2.852235, 6.404337], [2.856686, 2.853711, 14.934374], [3.195226, 2.705766, 23.386593], [-0.028205, 0.016989, 0.041028], [0.0, 5.707835, 8.533928], [-0.002837, 5.711645, 17.06554], [2.854, 2.853835, 8.533928], [2.841629, 2.864326, 17.066719], [0.012795, 5.698971, 4.288244], [0.0, 5.707752, 12.800892], [-0.035922, 5.723011, 21.343305], [2.838185, 2.837117, 4.24578], [2.854, 2.853752, 12.800892], [2.86985, 2.883639, 21.346321], [2.857356, 5.669148, 2.138489], [2.854118, 5.707794, 10.66741], [2.834566, 5.746269, 19.213972], [0.042078, 2.819693, 2.209815], [0.000927, 2.853794, 10.66741], [0.033682, 2.904326, 19.146141], [2.864125, 5.687593, 6.400386], [2.853882, 5.707711, 14.934374], [5.684217, 2.831014, 6.411742], [5.707073, 2.853711, 14.934374], [5.700304, 2.904909, 23.47366], [1.208377, 1.647785, 25.133967], [1.112569, 1.751872, 32.898713], [1.115537, 1.753213, 40.843624], [4.050819, 1.12667, 25.789821], [4.002316, 1.144565, 33.832098], [4.012188, 1.161038, 41.792233], [3.965172, 1.07964, 0.140398], [1.817288, 4.599463, 25.099546], [1.705684, 4.562527, 32.982415], [1.703076, 4.565412, 40.933556], [4.626867, 3.927287, 25.895577], [4.595431, 3.95522, 33.9158], [4.588903, 3.968544, 41.865466], [4.701813, 3.900039, 0.261749], [0.571147, 0.290786, 27.467904], [0.570919, 0.334052, 35.395048], [0.577383, 0.350258, 43.343878], [2.149789, 3.031056, 27.459758], [2.134118, 3.026261, 35.395048], [2.121441, 3.027538, 43.342154], [1.128406, 1.736284, 29.941932], [1.112569, 1.751872, 37.891382], [1.1142, 1.753409, 45.892445], [4.01826, 1.145014, 28.982013], [4.002316, 1.144565, 36.957998], [4.002931, 1.151468, 44.919741], [1.705982, 4.542685, 29.878817], [1.705684, 4.562527, 37.80768], [1.717817, 4.582843, 45.734707], [4.602056, 3.947872, 28.896231], [4.595431, 3.95522, 36.874295], [4.587536, 3.973194, 44.813916], [5.338326, 5.689686, 23.400603], [5.133184, 5.365884, 31.421302], [5.137081, 5.37304, 39.37063], [5.195817, 5.392422, 47.313617], [3.58658, 2.673934, 31.419408], [3.573882, 2.680831, 39.37063], [3.544088, 2.724326, 47.298614], [0.075749, 5.661382, 25.478071], [0.0, 5.707546, 33.407257], [0.002665, 5.715392, 41.355097], [2.822724, 2.81205, 25.484239], [2.854, 2.853546, 33.407257], [2.848757, 2.857648, 41.357434], [2.943357, 2.890086, 0.027022], [0.007925, 5.694119, 29.436243], [0.0, 5.707546, 37.382839], [0.016181, 5.710339, 45.314124], [2.872912, 2.852195, 29.434569], [2.854, 2.853546, 37.382839], [2.83801, 2.865134, 45.332851], [2.925883, 5.438626, 27.416353], [2.898934, 5.439926, 35.395048], [2.907259, 5.444024, 43.348176], [5.657477, 2.534279, 27.420393], [5.630238, 2.563261, 35.395048], [5.614355, 2.575647, 43.3391], [2.906723, 0.15583, 23.51575], [2.80987, 0.264652, 31.41865], [2.809066, 0.267166, 39.37063], [2.820916, 0.282079, 47.310193], [0.093368, 3.139783, 31.413876], [0.077762, 3.143831, 39.37063], [0.052095, 3.136434, 47.387292]]}}, "run_times": ["r²SCAN relaxation of a strained layer in the DFT code, 4 runs (20 atoms): 38 to 82 s each on 16 vCPUs (AMD EPYC, Intel Xeon).", "r²SCAN bands and permittivity of a strained layer in the DFT code, 2 runs (20 atoms): 119 to 125 s each on 16 vCPUs (Intel Xeon).", "r²SCAN, HSE06, dielectric-dependent hybrid and spin–orbit levels of a strained layer in the DFT code, 2 runs (20 atoms): 117 to 220 s each on 16 vCPUs (AMD EPYC).", "r²SCAN relaxation of the superlattice (120 atoms): 201 s on 16 vCPUs (AMD EPYC)."]}